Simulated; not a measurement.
{"formula": "Pd5Cu7", "space_group": "C2/m", "property": "Bader charges", "method": {"name": "r²SCAN, with Bader's analysis of the density", "program": "our DFT code", "known_error": "In our tests on over 100 crystals, our DFT code's and VASP's mean charges of an element differed by 0.01 e in the median, and by about 0.3 e at most, in perchlorates, where our DFT code's match a calculation with all the electrons."}, "notes": ["Sites are numbered by element in the order of the structure's list, and are given only where an element's atoms differ by 0.05 e or more.", "A Bader charge is not an oxidation state: in a salt it's usually smaller, and in an alloy it also counts how the atoms share the space.", "Our own script averages the atoms' charges, and gives any maximum of the density on a bond between two like atoms of a non-metal or metalloid to those atoms.", "Electrons between the atoms, as in an electride, count as an atom's unless the density has a maximum there."], "structure": {"cell": {"a": 11.127, "b": 3.714, "c": 8.398, "beta": 115.91}, "sites": [["Pd", "2a", 0, 0, 0], ["Pd", "4i", 0.1565, 0, 0.4933], ["Pd", "4i", 0.2544, 0, 0.2435], ["Cu", "2d", 0, 0.5, 0.5], ["Cu", "4i", 0.0838, 0, 0.7558], ["Cu", "4i", 0.3332, 0, 0.9999], ["Cu", "4i", 0.4204, 0, 0.7523]], "relaxed_in": "r²SCAN", "starting_structure": "a calculated one from the Alexandria database"}, "values": {"mean_charges_e": {"Pd": -0.26, "Cu": 0.19}, "charges_of_unlike_sites_e": {"Pd1": -0.32, "Pd2": -0.24, "Pd3": -0.26}, "mean_basin_volumes_Å3": {"Pd": 15.4, "Cu": 11.3}}, "ground_state": {"method": "r²SCAN", "program": "our DFT code", "energy_above_hull_meV_per_atom": 20, "magnetic_order": "none"}, "run_times": {"this_property": ["Our DFT code, r²SCAN single point with Bader charges (12 atoms, 675 k-points): 33 s on 16 vCPUs (AMD EPYC)."]}}